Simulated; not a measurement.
{"step": "star-C4* → CCC* + C*", "abbreviations": {"star-C4": "three bare carbon atoms around a fourth, C4"}, "face": "NiSi(111)", "about": "Part of a survey of atoms and small clusters of C, B, Si and P, some with N or O, which a precursor or co-reactant might leave in the thermal atomic layer deposition of NiSi on itself. The slab was cut from the crystal at rev-vdW-DF2's lattice (a = 5.156, b = 3.364, c = 5.600 Å), and is 8.2 Å thick, with its lowest 57% of atoms held and Ni and Si outermost. In rev-vdW-DF2 it had the lowest surface energy, by only 1 to 3%, of 39 endings of 9 low-index faces that aren't polar, each in its smallest cell, at chemical potentials midway between those of the film's equilibria with its two neighbouring solids. In rev-vdW-DF2's tests of this slab with Cl, CO and an adatom, a finer k-mesh than the energies' moved an energy of adsorption by up to 0.01 eV (0.8%), a wider cell (where the site was the same) by 0.009 eV (0.7%), and more held layers by 0.03 eV (2.3%), where the percentages are of those energies' mean size.", "method": "Plane-wave PAW DFT in our DFT code. rev-vdW-DF2 made the structures and vibrations, from starts that learned potentials proposed, and r²SCAN+rVV10, optB88-vdW and RPBE are single points on those structures. optB88-vdW is close kin to rev-vdW-DF2, so their agreement shows little, and RPBE has no dispersion, so it binds large fragments too weakly. A star marks what is adsorbed. Each fragment is alone in its cell on a clean face, where a film that grows is crowded and rough. Energies are electronic, with no zero-point energy unless they say so. The slab is Ni42Si48, with its lowest 51 atoms held, in a cell of 1.16 nm² by 22.5 Å, with a dipole correction. Its k-mesh is 2×2 shifted for structures and 3×3 shifted for energies, which are extrapolated from a Gaussian smearing of 0.2 eV. Each energy had a search for lower electronic states. rev-vdW-DF2's also tested for a magnet, and the other methods have spin only where it found one. Wavenumbers are with the slab held still, so by the reduced mass the stretch of a bond to one of its atoms is too low, by up to about half where that atom is much the lighter. Reactants and products are each at their lowest found, and apart, from runs that aren't among those timed here. Atoms count as bonded within 1.22 times the sum of their covalent radii plus 0.1 Å, and hollows of different stacking aren't told apart.", "search": "The learned potential PET-MAD began 18 scans and 40 guesses with the bonds half made, and refined the lowest, which it also tried at 24 other places. Another learned potential climbed from 32 copies of the lowest tops. DFT tried 2 of the lowest paths, and a lower one may exist. Moves between sites and conformers are taken to be faster than the step. One calculator jumped between all these structures, which is the likely cause of any warning on its trajectory's energy.", "known_errors": ["Against 15 barriers of small molecules on Ru, Rh, Ir and NiAl, derived from measurements (three are those of functionals that match molecular beams, one of them RPBE), the mean absolute error was 0.41 eV (46% of the mean size) in rev-vdW-DF2, 0.50 (55%) in r²SCAN+rVV10, 0.35 (39%) in optB88-vdW and 0.16 (18%) in RPBE. On average rev-vdW-DF2 put the 7 from the gas 0.56 eV (77%) too low, the 5 splittings on the surface 0.29 eV (31%) too low and the 3 recombinations 0.28 eV (22%) too high. In rev-vdW-DF2, 29 differences between them of over 0.2 eV (0.87 on average) were 58% off, and 86% had the right sign. So rev-vdW-DF2 missed our pass mark (0.2 eV and 25%, with differences under 50% off and 85% right in sign). RPBE met it. Trends between faces are barely tested. No measured case had a halogen, a precursor or a large ligand, or was on Mo or a silicide.", "No measured case had B, Si, P, a bare cluster or a C–C scission, and the error in an energy of formation grows with each atom.", "A random 162 steps were searched again on PET-MAD alone, about three times as hard and from another seed. In rev-vdW-DF2 its top was over 0.1 eV lower (about 14% of a typical barrier) in 24, and that much higher in 11. Only 10 of the lower ones were converged saddles that lead to the products, and those were at most 0.5 eV lower.", "As a test of the program alone, VASP made r²SCAN+rVV10 single points on the same structures for 1099 steps of smaller fragments without spin. Its barriers differed from our DFT code's by a mean 0.004 eV (0.6% of their mean size), and by at most 0.03."], "outcome": "The top is a saddle that was converged on DFT's forces, with a negative curvature along its mode. DFT relaxations from its two sides gave the structures before and after it. Those could stop at 0.05 eV/Å, so either may be a shelf and no true minimum.", "top_above_the_reactants_eV": {"rev-vdW-DF2": 1.32, "r²SCAN+rVV10": 1.33, "optB88-vdW": 1.27, "RPBE": 1.41, "range": "0.14 eV, 11% of their mean size (0.06 eV without RPBE)"}, "reaction_energy_eV": {"rev-vdW-DF2": -0.83, "r²SCAN+rVV10": -1.11, "optB88-vdW": -0.86, "RPBE": -0.68, "range": "0.43 eV, 49% of their mean size (0.28 eV without RPBE)", "signs": "agree"}, "rates": {"about": "By transition-state theory, at kT/h over the highest in free energy of the top and the two sides, with no tunnelling, diffusion or count of equivalent paths. Where two fragments meet, a constant is per site, and is to be multiplied by both coverages. The adsorbate's atoms vibrate harmonically on a rigid slab, with imaginary modes and those under 50 cm⁻¹ raised to that, which understates the entropy of what is loosely bound.", "°C": [200, 300, 400], "forward": {"rev-vdW-DF2_zero_point_change_to_the_top_eV": -0.07, "rev-vdW-DF2_prefactor_over_the_top_at_300_°C_per_s": "1.6e+13", "log10_rate_constant_per_s": {"rev-vdW-DF2": [-0.2, 2.2, 3.9], "r²SCAN+rVV10": [-0.3, 2.2, 3.9], "optB88-vdW": [0.3, 2.7, 4.3], "RPBE": [-1.1, 1.5, 3.3], "range": [1.4, 1.2, 1.0], "range_without_RPBE": [0.6, 0.5, 0.4]}}, "backward": {"rev-vdW-DF2_zero_point_change_to_the_top_eV": -0.05, "rev-vdW-DF2_prefactor_over_the_top_at_300_°C_per_s": "1.3e+13", "log10_rate_constant_per_s": {"rev-vdW-DF2": [-9.4, -5.4, -2.6], "r²SCAN+rVV10": [-12.5, -7.9, -4.8], "optB88-vdW": [-9.1, -5.2, -2.4], "RPBE": [-8.7, -4.9, -2.2], "range": [3.8, 3.0, 2.6], "range_without_RPBE": [3.4, 2.7, 2.4]}}}, "in_rev-vdW-DF2": {"apart": {"star-C4*": "C to 1 Ni and 2 Si; C to 1 Ni; C to 2 Ni and 1 Si; C to 2 Si", "C*": "C to 1 Ni and 3 Si", "CCC*": "C to 1 Ni and 2 Si; C to 1 Ni and 1 Si (×2)"}, "along_the_path": {"before": {"eV_against_the_top_on_the_structures_mesh": -1.28, "parting_C2–C4_Å": 1.46, "bonded": "C to 1 Ni and 2 Si (×2); C to 1 Ni; C to 1 Ni and 1 Si"}, "top": {"eV_against_the_top_on_the_structures_mesh": 0.0, "parting_C2–C4_Å": 2.17, "bonded": "C to 1 Ni and 2 Si; C to 1 Ni; C to 1 Ni and 1 Si; C to 2 Ni and 2 Si"}, "after": {"eV_against_the_top_on_the_structures_mesh": -0.57, "parting_C2–C4_Å": 3.08, "bonded": "C to 1 Ni and 2 Si; C to 1 Ni and 1 Si; C to 3 Ni and 2 Si"}}, "at_the_top": {"bonds_to_the_slab_Å": {"C1–Si(s)": [1.88, 1.9], "C1–Ni(s)": [2.06], "C2–Ni(s)": [2.04], "C3–Si(s)": [1.85], "C3–Ni(s)": [1.9], "C4–Si(s)": [1.82, 1.84], "C4–Ni(s)": [1.98, 2.27]}, "own_bonds_Å": {"C1–C2": 1.39, "C2–C3": 1.34}, "bader_charge_e": -4.08, "bader_charges_e": {"C1": -1.35, "C2": -0.16, "C3": -0.89, "C4": -1.67}, "work_function_eV": {"clean": 4.92, "with_it": 4.93}, "d_band_centre_of_the_bonded_atoms_when_clean_eV": -2.04, "largest_move_of_a_slab_atom_Å": 1.59, "wavenumbers_cm-1": "341i 264 348 385 462 490 514 550 616 799 1082 1473", "structure_Å": "C1 0.00 0.00 0.77; C2 0.36 1.35 0.74; C3 -0.15 2.59 0.65; C4 2.42 1.40 0.06; Si(s) 0.74 -1.62 0.09; Ni(s) 1.03 0.45 -0.97; Si(s) -1.52 -0.30 -0.30; Si(s) -1.74 3.10 -0.14; Ni(s) 0.64 4.12 -0.14; Ni(s) 3.82 1.92 -1.65; Si(s) 2.73 3.21 0.28; Si(s) 3.62 0.04 -0.15"}}, "doubts": ["Some of these results are doubtful; see the notes after them."], "notes_on_the_results": {"doubts": ["star-C4* moves an atom of the slab by 1.27 Å, so it doesn't simply lie on the face as that was cut.", "C* moves distant atoms of the slab by up to 0.46 Å, so its energy may include a change of the face itself.", "The top moves an atom of the slab by 1.59 Å, so it doesn't simply lie on the face as that was cut."]}, "run_times": ["a search for a fragment's poses with the learned potential PET-MAD (94 atoms): 479 s on 16 vCPUs (AMD EPYC).", "a search for a step's saddles with the learned potential PET-MAD (94 atoms): 1,397 s on 16 vCPUs (Intel Xeon).", "rev-vdW-DF2 search for a saddle and its ends in our DFT code, with the learned potential PET-MAD choosing the steps (94 atoms): 709 s on 16 vCPUs (AMD EPYC).", "rev-vdW-DF2 relaxation of a slab in our DFT code (90 atoms): 40 s on 16 vCPUs (AMD EPYC).", "rev-vdW-DF2 single point on a slab in our DFT code, with a search for lower electronic states, 3 runs (90 to 94 atoms): 17 to 683 s each on 16 vCPUs (AMD EPYC, Intel Xeon).", "r²SCAN+rVV10 single point on a slab in our DFT code, with a search for lower electronic states, 2 runs (90 to 94 atoms): 106 to 145 s each on 16 vCPUs (AMD EPYC).", "optB88-vdW single point on a slab in our DFT code, with a search for lower electronic states, 2 runs (90 to 94 atoms): 37 to 95 s each on 16 vCPUs (AMD EPYC, Intel Xeon).", "RPBE single point on a slab in our DFT code, with a search for lower electronic states, 2 runs (90 to 94 atoms): 27 to 34 s each on 16 vCPUs (AMD EPYC).", "searches for saddles and their ends with a learned potential, and not DFT (94 atoms): 18 s on one shared H100.", "rev-vdW-DF2 force constants of an adsorbate by finite differences in our DFT code (94 atoms): 334 s on 16 vCPUs (AMD EPYC)."]}